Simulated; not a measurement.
{"formula": "KBi2CuS4", "space_group": "Cmc2_1", "property": "point defect", "of": {"defect": "K vacancy"}, "method": {"name": "r²SCAN supercell at one k-point, searched from several starting structures in PBEsol, corrected for its size, and set against HSE06's band edges", "program": "VASP 6.6.1, with our DFT code for the band edges and the permittivity, and pydefect 0.10.1 for the correction", "known_error": "This sort of defect wasn't checked systematically, but donors' levels deeper than 0.1 eV were 0.4 eV from measured ones on average, and anion vacancies' 0.6 eV, and localised holes were up to 0.8 eV too deep; formation energies were 0.5 eV off for Schottky and Frenkel pairs, nearly all in halides, and a like calculation of neutral oxygen vacancies was 0.8 eV off."}, "notes": ["The remaining notes are on the crystal's structure and ground state.", "The ground state's two gaps alone don't show whether spin–orbit coupling has inverted the bands.", "r²SCAN puts Cu's and Ag's filled d levels too high, so such a compound's gap is typically 0.6 to 1.1 eV too narrow, and can close.", "With spin–orbit coupling a gap in r²SCAN is usually too narrow, unless the bands are inverted, so it needn't be nearer the real one than the gap without."], "caution": "Some of these results are doubtful; see the notes after them.", "values": {"host_band_gap_eV": 1.5, "stable_charges": [0, -1], "further_charges_may_be_stable": true, "transition_levels": [{"charges": "0/-1", "above_valence_band_eV": 0.19, "below_conduction_band_eV": 1.31}], "formation_energy_with_fermi_level_at_valence_band_top_eV": {"0": 1.22, "-1": 1.42}, "formation_energy_with_fermi_level_in_mid_gap_eV": 0.67, "growth_for_these_energies": {"favours_the_defect": "most", "chemical_potentials_from_elements_at_0_K_eV": {"K": -2.32}, "in_equilibrium_with": ["solid BiCuS₂ from the Materials Project", "solid KBiS₂ from the Materials Project", "solid Cu₃S₂ (structure by analogy)", "solid K₂Bi₈S₁₃ (structure by analogy)"]}, "opposite_growth": {"chemical_potentials_from_elements_at_0_K_eV": {"K": -2.29}, "in_equilibrium_with": ["elemental Cu", "solid BiCuS₂ from the Materials Project", "solid KBiS₂ from the Materials Project"], "adds_to_formation_energy_eV": 0.03}, "unpaired_electrons": {"0": 1, "-1": 0}}, "structure": {"cell": {"a": 4.022, "b": 13.821, "c": 14.33}, "sites": [["K", "4a", 0, 0.1112, 0], ["Bi", "4a", 0, 0.3493, 0.2098], ["Bi", "4a", 0, 0.3817, 0.827], ["Cu", "4a", 0, 0.1486, 0.5262], ["S", "4a", 0, 0.0158, 0.78], ["S", "4a", 0, 0.2546, 0.373], ["S", "4a", 0, 0.2671, 0.6431], ["S", "4a", 0, 0.4289, 0.0065]], "relaxed_in": "r²SCAN", "starting_structure": "a measured one from the Crystallography Open Database"}, "ground_state": {"method": "r²SCAN", "program": "our DFT code", "energy_above_hull_meV_per_atom": 1, "magnetic_order": "none"}, "notes_on_the_results": {"notes": ["Charges from +1 to −1 were calculated, in a supercell of 80 atoms whose images lie 12.2 Å apart. There, at one mean-value k-point, away from Γ, VASP relaxed five defect structures with PBEsol, and then, with r²SCAN, the best at each charge that the defect held. A relaxation stops, often at its first step in the second functional, once it is predicted to gain under 4 meV more in the first or 8 meV in the second, and that gain is counted. One that runs out of steps may have up to 50 meV left. The size correction (after Kumagai and Oba) uses a static permittivity of 30 to over 200 by axis.", "Aligned by the mean electrostatic potential, HSE06's valence-band top lies 0.61 eV below r²SCAN's, and its conduction-band bottom 0.01 eV above r²SCAN's, whose gap is 0.87 eV with the supercell's settings. These values leave out spin–orbit coupling, which narrows the ground state's gap by 0.58 eV. Unless it is said below, a deep level stays put while those edges move, so its depth changes by that edge's shift.", "At the level (0/−1) the hole is localised on a single Cu (one with 4 S neighbours). Its energy is taken from the orbital that it empties, in the distorted cell with that orbital filled, since r²SCAN would spread it out, and moves with the valence-band top from r²SCAN to HSE06. In our tests holes that spread this far over their neighbours came out 0.2 to 0.3 eV too deep in a cell of the usual size. So this acceptor may really be shallow. It isn't known whether the defect can turn positive, since no starting structure put a second hole into the first one's distortion.", "At a charge of −1, its 7 nearest S (at first 3.23 to 3.42 Å away) move by up to 0.3 Å outwards, and its 3 nearest Cu (at first 3.61 to 3.90 Å away) move by under 0.05 Å on average. At a charge of 0 the defect has the localised hole. 40% of its orbital is on one Cu, with 22% in all on two more Cu and 15% in all on two S nearby. The first Cu's 4 bonds to S, of 2.27 to 2.69 Å, shorten by between 0.03 and 0.06 Å.", "The following capture's numbers are only for information, and aren't settled, since the carrier is loosely trapped, and in GaN such a one's emission came out 0.8 eV too low. At a charge of 0 the defect can capture an electron from the conduction-band bottom, which frees 1.31 eV. The atoms then move, by 3.4 amu^½ Å in mass-weighted distance, and give 0.23 eV to phonons, so the emission peaks at 1.08 eV. Of that relaxation, 0.10 eV is the correction for the cell's size, mostly for the ions' polarisation beyond it. The motion and its forces are only those within the cell. By the forces that set off that motion, the phonons' mean energy is 21 meV, and so the Huang–Rhys factor is 11. That makes the band 0.17 eV wide at half its height in the cold, and 0.27 eV at 300 K. The two states' parabolas cross 1.2 eV up, which is the classical barrier to capture without light. Any error in HSE06's gap passes into these energies.", "With the Fermi level less than 0.08 eV below the conduction-band bottom its energy is below zero, so it would form until it had pushed the Fermi level back."]}, "run_times": {"this_property": ["Our DFT code, r²SCAN single point (16 atoms, 24 k-points): 19 s on 4 vCPUs (AMD EPYC).", "Our DFT code, HSE06 single point (16 atoms, 40 k-points): 87 s on 32 vCPUs (AMD EPYC).", "Our DFT code, r²SCAN single point with band energies (16 atoms, 54 k-points, bands at 4 k-points): 24 s on 4 vCPUs (AMD EPYC).", "Our DFT code, r²SCAN DFPT Γ-point phonons, permittivity and Born charges with their ground state (16 atoms, 80 k-points, 363-point k-mesh for the density and further k-points of its own for the field's response): 12 s on one H100 GPU.", "Our DFT code, r²SCAN DFPT Γ-point phonons with their ground state (16 atoms, 240 k-points): 2.5 min on 16 vCPUs (AMD EPYC).", "pydefect, finite-size charge corrections, 13 runs: 2 to 4 s each on 4 vCPUs, summing to 33 s.", "Its runs, timed or not, include those on the perfect crystal, and any on an element, but not those behind its hull of competing phases."]}}